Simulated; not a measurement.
{"formula": "Fe3Pt", "space_group": "Fm-3m", "property": "relaxed structure and formation energy", "method": {"name": "r²SCAN", "program": "dft", "known_error": "On magnetic metals in our tests, it missed measured formation enthalpies by 0.08 eV per atom and volumes by 2% on average. Its competing phases and elements may have used one too. Put on one zero, their energies agreed within 0.13 meV per atom in nine of ten, but about one magnetic run in fifty ended in another state."}, "notes": ["A learned potential took the relaxation's first steps, and DFT finished it. No distortion of lower symmetry was looked for, except any that an order of spins or orbitals brings, so the crystal may be unstable against one.", "The values with spin–orbit coupling rest on a further run, with no atom moved and the spins started along c. All the others leave it out.", "The hull is built from a list of measured and predicted phases of these elements, in the same method. Most of those were relaxed by a learned potential and then loosely by DFT, which in a few left the potential's cell as it was.", "In our tests the cohesive energies of 22 transition metals missed by 0.4 eV per atom on average, and a compound carries its elements' errors in proportion.", "The states at the Fermi level are averaged over about 0.1 eV.", "A label such as Fe1 counts that element's sites, in the structure's order.", "The formation energy is relative to ferromagnetic bcc Fe and fcc Pt.", "r²SCAN puts the magnetic metals Cr, Fe and Co too low in energy beside many of their compounds, so one that has been made can seem unstable, most of all where that element is among its competing phases. In our tests, the formation energies of CoSb, Co₂P, Zr₂Co, HfCo₂, FeGe, FeSi and Cr₃Si lay about 0.1 to 0.2 eV per atom above measured ones, but those of Pt's alloys with Cr or Fe (CrPt₃, FePt, FePt₃ and Fe₃Pt) lay about as far below.", "r²SCAN can give a metal moments that are too large, or that the real one lacks, and can choose the wrong order."], "structure": {"cell": {"a": 5.923}, "sites": [["Fe", "4a", 0, 0, 0], ["Fe", "8c", 0.25, 0.25, 0.25], ["Pt", "4b", 0.5, 0.5, 0.5]], "relaxed_in": "r²SCAN", "before_relaxation": {"source": "a calculated one from the Open Quantum Materials Database", "space_group": "Fm-3m", "cell": {"a": 5.921}, "sites": [["Fe", "4a", 0, 0, 0], ["Fe", "8c", 0.25, 0.25, 0.25], ["Pt", "4b", 0.5, 0.5, 0.5]]}}, "values": {"formation_energy_eV_per_atom": -0.181, "energy_above_hull_meV_per_atom": 26, "cohesive_energy_eV_per_atom": 5.1, "band_gap_eV": 0.0, "states_at_fermi_level_per_eV_per_atom": 0.58, "unenhanced_sommerfeld_coefficient_mJ_per_K2_per_mol_of_atoms": 1.36, "density_g_per_cm3": 11.59, "volume_Å3_per_atom": 12.99, "magnetic_order": "ferromagnetic", "kind_of_order_is_decided_in_this_method": true, "net_moment_μB_per_formula_unit": 9.39, "formation_energy_with_spin_orbit_eV_per_atom": -0.181, "band_gap_with_spin_orbit_eV": 0.0, "states_at_fermi_level_with_spin_orbit_per_eV_per_atom": 0.52, "dimensions_of_bonding": 3, "is_polar": false, "nearest_neighbours_Å": {"Fe–Fe": 2.56, "Fe–Pt": 2.56}, "neighbours": {"Fe1": "8 Fe at 2.56 Å and 6 Pt at 2.96 Å", "Fe2": "10 Fe (4 at 2.56 and 6 at 2.96 Å) and 4 Pt at 2.56 Å", "Pt": "14 Fe (8 at 2.56 and 6 at 2.96 Å)"}, "lowest_mixture_of_other_formulas": [{"formula": "Fe5Pt", "space_group": "Cmmm", "share_of_atoms": 0.75, "formation_energy_eV_per_atom": -0.16, "structure_is_from": "Alexandria"}, {"formula": "FePt", "space_group": "P4/mmm", "share_of_atoms": 0.25, "formation_energy_eV_per_atom": -0.341, "structure_is_from": "the Materials Project"}], "energy_above_that_mixture_meV_per_atom": 24}, "measured": ["Measured on Fe0.75Pt0.25 (Pm-3m): saturation moment per atom 2.15 μB.", "Measured on Fe3Pt (Cu3Au (L1_2) type, ordered, Pm-3m): saturation moment per atom 2.2 μB (extrapolated to 0 K, magnetization).", "Measured on Fe3Pt (Pm-3m): volume 14.49 Å³/atom (diffraction)."], "notes_on_the_results": {"notes": ["The crystal lies 26 meV per atom above another structure of this formula, one from Alexandria in space group Pm-3n. That structure has a formation energy of −0.207 eV per atom and 13.2 Å³ per atom, and is listed with 8 atoms in its primitive cell. On its own mesh of k-points, that structure's gap is zero in r²SCAN.", "Another structure of this formula, a measured one (COD 1523353) in space group Pm-3m, lies 26 meV per atom above the crystal."]}, "run_times": {"relaxation_and_ground_state": ["The learned potential PET-OMat, first guess at the structure, which DFT may not use (4 atoms): 8 s on 4 vCPUs (Intel Xeon).", "r²SCAN single point, 10 runs: from 4 s (4 atoms, 6×6×6 k-mesh, spin-polarised) to 20 s (8 atoms, 864 k-points, spin-polarised) on 4 vCPUs (AMD EPYC), summing to 1.8 min.", "r²SCAN single point (16 atoms, 256 k-points, spin-polarised, light settings): 11 s on 16 vCPUs (AMD EPYC).", "r²SCAN relaxation (4 atoms, 9×9×9 k-mesh, spin-polarised, 5 steps): 10 s on 4 vCPUs (AMD EPYC).", "r²SCAN relaxation, 3 runs (spin-polarised): from 7 s (4 atoms, 16×16×16 k-mesh, 4 steps) to 16 s (8 atoms, 864 k-points, 4 steps) on 16 vCPUs (AMD EPYC), summing to 37 s.", "r²SCAN single point (4 atoms, 1,024 k-points, spin-polarised, light settings): 9 s on 4 vCPUs (AMD EPYC).", "r²SCAN single point with band energies (4 atoms, 16×16×16 k-mesh, bands at 145 k-points, spin-polarised): 13 s on 4 vCPUs (AMD EPYC).", "r²SCAN single point with density of states (4 atoms, 14×14×14 k-mesh, spin-polarised): 11 s on 4 vCPUs (AMD EPYC).", "r²SCAN+SOC single point with density of states (4 atoms, 14×14×14 k-mesh): 56 s on 16 vCPUs (AMD EPYC).", "Together these used 38 vCPU-minutes."]}}